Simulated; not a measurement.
{"reaction": "AlCl2(O2CH) → AlHCl2 + CO2", "what": "β-Hydride elimination from O2CH in dichloro(formato)aluminium, in the gas", "ligands": {"O2CH": "formato"}, "about": "Each species is calculated as one uncharged molecule in vacuum, in its lowest form found, whatever its form in a real solid, liquid or vapour. Molecules are chosen to fill series, and some have never been made.", "series": ["β-Hydride elimination from O2CH in MCl2(O2CH), in the gas", "β-Hydride elimination from X in AlCl2X, in the gas"], "method": {"program": "The DFT code, in Gaussian basis sets, with all electrons and scalar relativity (X2C).", "structures": "Shapes, conformers and spins were searched with the learned potential OrbMol-v2. The lowest few of each spin were then relaxed in PBE0-D3(BJ), which also gave the harmonic vibrations. That used x2c-TZVPPall on C and H, and the energies' basis on other atoms.", "energies": "Single points on those structures, each with a search for lower electronic states, in x2c-TZVPPall (quadruple zeta from K on) with added diffuse functions, and with no counterpoise correction. Open shells are unrestricted, and so is a singlet where that lowers it. Each species has the spin that is lowest in ωB97M-V, which is the main method. ωB97M(2) is a double hybrid.", "CCSD(T)": "On restricted Hartree–Fock orbitals, in x2c-TZVPPall, plus MP2's change on going to x2c-QZVPPall with added diffuse functions. Hf to Hg instead have cc-pwCVTZ-PP and cc-pwCVQZ-PP, with core potentials. The valence is correlated, with any shells just under it, and the rest is frozen. It isn't extrapolated to a complete basis.", "thermal_terms": "An ideal gas at 1 bar, of rigid rotors with PBE0-D3(BJ)'s unscaled harmonic vibrations. The entropy of modes under about 100 cm⁻¹ is damped by Grimme's formula. Only one conformer counts, so entropies and free energies of floppy molecules are rough. All the methods share these terms, and the spin–orbit shift.", "charges_and_bond_orders": "Intrinsic charges and spin populations come from the DFT code's own form of intrinsic atomic orbitals, and bond orders are Wiberg–Mayer indices in similar orbitals.", "spin_orbit_coupling": "Only degenerate radicals' first-order lowering is counted, from their PBE0 orbitals, or for a free atom from the DFT code's built-in PBE atom."}, "check_against_measurements": "This kind of step is unchecked, as the check had no such case. On 16 measured enthalpies of reductive elimination (of H2, CH4, SiH4 or a halogen, mostly from groups 13 and 14), ωB97M-V is off by a mean of 11 kJ/mol (3.7%), and passes the marks that were set beforehand.", "check_of_the_search": "Of 139 random reactions that were searched again, with 2.5 times the effort and other random starts, 0 of 263 species and 2 of 32 saddles came out over 4 kJ/mol lower. The largest fall in a barrier was 41 kJ/mol (13%). The reaction enthalpies moved by a mean of 0.1 kJ/mol (0.04%). That leaves out 1 whose repeat hadn't ended.", "products_less_reactants": {"enthalpy_at_298_K_kJ_per_mol": {"ωB97M-V": 175.6, "PBE0-D3(BJ)": 173.7, "r²SCAN-D4": 174.0, "ωB97M(2)": 169.3, "CCSD(T)": 176.6}, "agreement": "The 5 values agree on its sign. They span 7 kJ/mol, or 4% of ωB97M-V's.", "its_parts_kJ_per_mol": {"ωB97M-V electronic energy": 190.2, "spin–orbit shift": 0.0, "PBE0-D3(BJ) zero-point energy": -17.3, "heating to 298 K": 2.6}, "PBE0-D3(BJ)_entropy_at_298_K_J_per_mol_K": 155, "ωB97M-V_Gibbs_energy_at_1_bar_kJ_per_mol": {"298 K": 129, "500 K": 98, "700 K": 66}, "D3(BJ)_dispersion's_part_of_PBE0's_value_kJ_per_mol": 6.7}, "barrier": {"path": "One step, in the reactant's spin, in which a hydrogen moves from the ligand's β carbon to the centre, through a four-membered ring. No other mechanism was searched, and one may be faster.", "search": "It's the lowest found in 16 tries with the learned potential OrbMol-v2, refined in PBE0-D3(BJ). It was followed downhill to both sides in PBE0-D3(BJ) too.", "check_against_measurements": "This reaction counts as unchecked, as the check had too few cases like it. A check on 9 measured activation energies (of β-hydride elimination from alkyls of B, Al and Ga, and of the decay of SiH4, Si2H6 and GeH4) missed its marks, as only 5 gave a saddle in PBE0. With ωB97M-V added for such saddles, 9 of the same cases give one, and ωB97M-V is off by a mean of 10 kJ/mol (6.3%), and most on Si2H6, whose saddle lies under its products. Its changes between like molecules are 83% off, and too few are clear for a verdict.", "from_the_separate_reactants_to_the_saddle_without_tunnelling": {"enthalpy_at_298_K_kJ_per_mol": {"ωB97M-V": 189.0, "PBE0-D3(BJ)": 179.1, "r²SCAN-D4": 172.0, "ωB97M(2)": 188.1, "CCSD(T)": 193.6}, "agreement": "The 5 values agree on its sign. They span 22 kJ/mol, or 11% of ωB97M-V's.", "its_parts_kJ_per_mol": {"ωB97M-V electronic energy": 203.0, "spin–orbit shift": 0.0, "PBE0-D3(BJ) zero-point energy": -14.1, "heating to 298 K": 0.1}, "PBE0-D3(BJ)_entropy_at_298_K_J_per_mol_K": 9, "ωB97M-V_Gibbs_energy_at_1_bar_kJ_per_mol": {"298 K": 186, "500 K": 185, "700 K": 184}, "D3(BJ)_dispersion's_part_of_PBE0's_value_kJ_per_mol": -0.5}, "saddle_in_PBE0-D3(BJ)": {"imaginary_wavenumber_cm⁻¹": 465, "breaking": [{"bond": "C–H", "length_Å": 1.75, "order": 0.22}, {"bond": "Al–O", "length_Å": 1.929, "order": 0.32}], "forming": [{"bond": "Al–H", "length_Å": 1.65, "order": 0.55}], "moving_hydrogen's_intrinsic_charge_e": -0.22, "centre's_intrinsic_charge_e": 1.01, "atoms_Å": "Al 0.000 0.000 0.000; Cl -0.997 -0.888 1.597; Cl -1.036 0.840 -1.598; O 1.260 1.290 0.683; C 2.245 0.666 0.334; O 3.371 0.462 0.210; H 1.438 -0.703 -0.398"}}, "rates": {"method": "Transition-state theory for this one path, with no tunnelling or recrossing. It's capped where the step or its reverse would outrun the collisions of hard spheres 5 Å across. It's the forward rate alone, in the high-pressure limit, so a small molecule at a reactor's pressure can be far slower, and a surface far faster. The rates aren't checked against measurements, and an error of 10 kJ/mol changes one 8-fold at 300 °C. The methods share their entropies, whose error can be tenfold too, and isn't in the spread.", "200 °C": {"log10_of_the_rate_per_s": {"ωB97M-V": -7.5, "PBE0-D3(BJ)": -6.4, "r²SCAN-D4": -5.6, "ωB97M(2)": -7.4, "CCSD(T)": -8.0}, "spread_across_methods_in_powers_of_ten": 2.4, "in_ωB97M-V": {"set_by": "the saddle", "ΔH_kJ_per_mol": 189, "log10_of_the_prefactor_of_exp(−ΔH/RT)_per_s": 13.4}}, "300 °C": {"log10_of_the_rate_per_s": {"ωB97M-V": -3.8, "PBE0-D3(BJ)": -2.9, "r²SCAN-D4": -2.2, "ωB97M(2)": -3.7, "CCSD(T)": -4.2}, "spread_across_methods_in_powers_of_ten": 2.0, "in_ωB97M-V": {"set_by": "the saddle", "ΔH_kJ_per_mol": 189, "log10_of_the_prefactor_of_exp(−ΔH/RT)_per_s": 13.4}}, "400 °C": {"log10_of_the_rate_per_s": {"ωB97M-V": -1.2, "PBE0-D3(BJ)": -0.4, "r²SCAN-D4": 0.2, "ωB97M(2)": -1.1, "CCSD(T)": -1.5}, "spread_across_methods_in_powers_of_ten": 1.7, "in_ωB97M-V": {"set_by": "the saddle", "ΔH_kJ_per_mol": 189, "log10_of_the_prefactor_of_exp(−ΔH/RT)_per_s": 13.5}}}, "species": [{"species": "AlCl2(O2CH)", "name": "dichloro(formato)aluminium", "formula": "CHAlCl2O2", "spin": "singlet", "starts_relaxed": {"by the learned potential": 24, "by DFT, until clearly higher": 3}, "in_PBE0-D3(BJ)": {"bonds_to_the_centre": [{"ligand": "Cl", "count": 2, "distances_Å": {"Al–Cl": 2.077}, "bond_order": 0.95, "relaxed_force_constant_N_per_m": 273, "ligand's_intrinsic_charge_e": -0.37}, {"ligand": "O2CH", "count": 1, "binds": "by 2 of its 2 possible donor atoms", "distances_Å": {"Al–O": [1.89, 1.89]}, "sum_of_those_bonds'_orders": 0.78, "ligand's_intrinsic_charge_e": -0.45}], "angles_degrees": {"Cl–Al–Cl": [121], "Cl–Al–O": [114], "O–Al–O": [70]}, "centre's_charge_e": {"intrinsic": 1.19, "Bader": 2.47}, "dipole_moment_D": 3.22, "highest_filled_level_eV": -9.21, "orbital_gap_eV": 7.51, "zero_point_energy_kJ_per_mol": 74.4, "entropy_at_298_K_J_per_mol_K": 347, "strongest_harmonic_infrared_bands_[cm⁻¹,km/mol]": [[606, 181], [627, 228], [1303, 58], [1430, 113], [1604, 271]], "atoms_Å": "Al 0.000 0.000 0.000; Cl -1.316 -1.462 0.669; Cl -0.580 1.417 -1.404; O 1.124 0.689 1.355; C 2.059 0.048 0.795; O 1.769 -0.622 -0.237; H 3.077 0.071 1.189"}}, {"species": "AlHCl2", "name": "dichlorohydridoaluminium", "formula": "HAlCl2", "spin": "singlet", "starts_relaxed": {"by the learned potential": 16, "by DFT, until clearly higher": 3}, "in_PBE0-D3(BJ)": {"bonds_to_the_centre": [{"ligand": "H", "count": 1, "distances_Å": {"Al–H": 1.561}, "bond_order": 0.88, "relaxed_force_constant_N_per_m": 231, "ligand's_intrinsic_charge_e": -0.23}, {"ligand": "Cl", "count": 2, "distances_Å": {"Al–Cl": 2.081}, "bond_order": 0.97, "relaxed_force_constant_N_per_m": 269, "ligand's_intrinsic_charge_e": -0.36}], "angles_degrees": {"Cl–Al–Cl": [118], "Cl–Al–H": [121]}, "centre's_charge_e": {"intrinsic": 0.96, "Bader": 2.33}, "dipole_moment_D": 1.05, "highest_filled_level_eV": -9.34, "orbital_gap_eV": 7.85, "zero_point_energy_kJ_per_mol": 25.9, "entropy_at_298_K_J_per_mol_K": 289, "strongest_harmonic_infrared_bands_[cm⁻¹,km/mol]": [[450, 102], [481, 42], [583, 36], [655, 290], [2009, 100]], "atoms_Å": "Al 0.000 0.000 0.000; H 0.319 0.929 -1.214; Cl 1.432 -0.376 1.463; Cl -1.868 -0.896 0.199"}}, {"species": "CO2", "name": "carbon dioxide", "formula": "CO2", "smiles": "O=C=O", "spin": "singlet"}], "run_times": ["search over shapes, conformers and spins, with the learned potential OrbMol-v2, 3 runs (3 to 7 atoms): 7 to 29 s each on 4 vCPUs (AMD EPYC).", "PBE0-D3(BJ) relaxations and vibrations, in the DFT code, 3 runs (3 to 7 atoms): 24 to 280 s each on 4 vCPUs (AMD EPYC).", "single points in four functionals, with PBE0's charges and bond orders, in the DFT code, 4 runs (3 to 7 atoms): 18 to 74 s each on 4 vCPUs (AMD EPYC).", "CCSD(T) in a triple-zeta basis, and MP2 in a quadruple-zeta one, in the DFT code, 2 runs (7 atoms): 37 to 39 s each on 8 vCPUs (AMD EPYC).", "CCSD(T) in a triple-zeta basis, and MP2 in a quadruple-zeta one, in the DFT code, 2 runs (3 to 4 atoms): 6 to 13 s each on 4 vCPUs (AMD EPYC).", "search for the saddle point, with the learned potential OrbMol-v2 (7 atoms): 82 s on 4 vCPUs (AMD EPYC).", "PBE0-D3(BJ) saddle search and vibrations, in the DFT code (7 atoms): 299 s on 4 vCPUs (AMD EPYC)."]}